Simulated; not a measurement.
{"formula": "Ca2Zn(PO4)2·2H2O", "space_group": "P-1", "property": "orbital make-up of the electronic states", "method": {"name": "r²SCAN, with Löwdin's projections of the states", "program": "our DFT code", "known_error": "In our tests on 61 crystals, our DFT code and VASP agreed within 0.05 eV on a centre and 1 point on a share nine times in ten, but another choice of orbitals often changes a share by 10 to 60% of itself, and typically moves a centre by 0.1 eV, or by 0.3 for an early metal's d and 0.7 for a metal's p."}, "notes": ["Our DFT code projects the states on free atoms' orbitals, made orthogonal by Löwdin's method, and our own script averages over energy, so counts and shares are approximate.", "A shell's centre is the mean energy of the middle 80% of its filled states, over all its element's atoms, and its marks are the means around their 10% and 90% points. Its count includes its share of the bonds, so a formally empty shell has one too.", "What a shell has below the lowest energy that is counted, as in the 2s bands of N, O and F, is left out, so its count can be short.", "In our tests against measurement (in arXiv:1505.05245 and arXiv:2007.11150), r²SCAN put the d states of Zn and Cd 1.6 to 3.2 eV too high.", "Energies are from the valence-band top, and states are counted down to −12 eV, or −17 for Zn 3d. A shell may have gaps between its marks, so its centre is a mean and needn't be a level. Weight in a distant band can pull a mark far out, and the centre too.", "The shares of the highest filled and the lowest empty state are means over any states that are degenerate with them. Those within 0.3 eV can differ, since a flatter band nearby can outweigh that state.", "The empty d shell of Ca is projected on for the shares, and not for the counts.", "The d shell of Ca is wide enough to take in part of the neighbours' states, so its weight in the filled states can be too high.", "The remaining notes are on the crystal's structure and ground state.", "The gap in r²SCAN is typically 20 to 30% too narrow, by our tests."], "caution": "Some of these results are doubtful; see the notes after them.", "structure": {"cell": {"a": 5.474, "b": 5.721, "c": 6.75, "alpha": 107.24, "beta": 97.39, "gamma": 108.86}, "sites": [["Ca", "2i", 0.3486, 0.699, 0.2369], ["Zn", "1a", 0, 0, 0], ["H", "2i", 0.0821, 0.1691, 0.6859], ["H", "2i", 0.1458, 0.1255, 0.3969], ["P", "2i", 0.333, 0.6625, 0.7546], ["O", "2i", 0.0707, 0.9501, 0.278], ["O", "2i", 0.1015, 0.657, 0.8674], ["O", "2i", 0.2802, 0.3741, 0.6133], ["O", "2i", 0.3645, 0.8403, 0.6233], ["O", "2i", 0.4107, 0.2565, 0.0678]], "relaxed_in": "r²SCAN", "starting_structure": "a calculated one from the Materials Project"}, "values": {"filled_shells": {"Zn 3d": {"electrons_per_atom": 10.0, "centre_eV": -3.87, "lower_mark_eV": -5.4, "upper_mark_eV": -1.9}, "H 1s": {"electrons_per_atom": 0.4, "centre_eV": -7.73, "lower_mark_eV": -8.7, "upper_mark_eV": -4.5}, "P 3p": {"electrons_per_atom": 1.0, "centre_eV": -4.77, "lower_mark_eV": -6.0, "upper_mark_eV": -2.8}, "O 2p": {"electrons_per_atom": 5.1, "centre_eV": -2.93, "lower_mark_eV": -6.7, "upper_mark_eV": -0.6}}, "shares_within_0.3_eV_of_the_valence_band_top_percent": {"O 2p": 90, "Zn 3d": 7, "Ca 3d": 1, "the rest": 1}, "shares_within_0.3_eV_of_the_conduction_band_bottom_percent": {"H 1s": 6, "O 2p": 4, "Ca 3d": 2, "the rest": 87}, "shares_of_the_highest_filled_state_percent": {"O 2p": 92, "Zn 3d": 6, "Ca 3d": 1, "the rest": 1}, "shares_of_the_lowest_empty_state_percent": {"H 1s": 6, "O 2p": 3, "Ca 3d": 2, "the rest": 89}}, "ground_state": {"method": "r²SCAN", "program": "our DFT code", "energy_above_hull_meV_per_atom": 0, "magnetic_order": "none"}, "notes_on_the_results": {"notes": ["The rest of the states lies in shells that aren't named, such as most elements' outer s, or in no orbital, as between the atoms. At the conduction-band bottom it is so large that the named shells are a poor description. Most metals' empty p shells aren't projected on, so their neighbours' counts and shares take in part of that weight."]}, "run_times": {"this_property": ["Our DFT code, r²SCAN single point with density of states, 2 runs (19 atoms, 100 k-points, 1,089-point k-mesh for the density of states): 64 to 68 s each on 16 vCPUs (Intel Xeon).", "Of these, the runs added for the analysis of the shells (methods run: r²SCAN) used 17 vCPU-minutes.", "Of these, the runs added for the analysis of the band edges (methods run: r²SCAN) used 18 vCPU-minutes.", "A calculation may also rest on runs that weren't added for it."]}}